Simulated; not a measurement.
{"formula": "C10H10N8Ni", "space_group": "P-1", "property": "band gap and magnetic moments under pressure", "method": {"name": "r²SCAN+rVV10, from cells of slightly less and more volume with the shape and atoms relaxed, at 0 K", "program": "dft", "known_error": "In our tests of r²SCAN on nine mostly stiff crystals without moments, the gap's dE/d ln V was on average 1.0 eV from the measured one and its dE/dP 7 meV per GPa, though a soft crystal's error per GPa can be many times that, and those tests say nothing of a magnet's slopes."}, "notes": ["Its molecules, chains or layers are only weakly bound to one another, so the modulus, and any slope per GPa, is rough.", "The remaining notes are on the crystal's structure and ground state.", "r²SCAN makes azides too stable beside N₂. So an azide can seem stable though the real one would release energy by giving off N₂.", "Without a U, the gap in r²SCAN+rVV10 of a compound with moments on an open d shell can be several times too narrow.", "r²SCAN+rVV10 can choose the wrong magnetic order, or give one to a crystal that really has none."], "caution": "Some of these results are doubtful; see the notes after them.", "values": {"gap_slope_with_pressure_meV_per_GPa": -34.5, "gap_slope_with_log_volume_eV": 0.4, "least_direct_gap_slope_with_log_volume_eV": 0.35, "log_moment_slope_with_log_volume": -0.01, "hydrostatic_bulk_modulus_GPa": 11.6}, "structure": {"cell": {"a": 7.963, "b": 8.867, "c": 10.142, "alpha": 83.84, "beta": 66.42, "gamma": 65.16}, "sites": [["Ni", "2i", 0.1994, 0.0194, 0.4759], ["C", "2i", 0.0787, 0.4448, 0.2254], ["C", "2i", 0.0875, 0.3361, 0.3337], ["C", "2i", 0.1686, 0.3795, 0.0835], ["C", "2i", 0.1957, 0.9397, 0.7744], ["C", "2i", 0.2519, 0.8445, 0.8794], ["C", "2i", 0.2607, 0.2077, 0.0556], ["C", "2i", 0.2649, 0.1079, 0.1704], ["C", "2i", 0.3277, 0.7068, 0.6237], ["C", "2i", 0.3532, 0.6728, 0.8526], ["C", "2i", 0.3878, 0.6027, 0.7232], ["N", "2i", 0.1097, 0.8594, 0.4115], ["N", "2i", 0.181, 0.1703, 0.3072], ["N", "2i", 0.1945, 0.7846, 0.2957], ["N", "2i", 0.2363, 0.8732, 0.6467], ["N", "2i", 0.2578, 0.1928, 0.5549], ["N", "2i", 0.279, 0.7113, 0.1842], ["N", "2i", 0.3803, 0.1588, 0.6027], ["N", "2i", 0.5001, 0.872, 0.3469], ["H", "2i", 0.0035, 0.5777, 0.2535], ["H", "2i", 0.0189, 0.381, 0.4461], ["H", "2i", 0.1168, 0.0742, 0.7912], ["H", "2i", 0.1672, 0.4607, -0.0042], ["H", "2i", 0.2178, 0.9036, 0.9804], ["H", "2i", 0.33, 0.152, 0.9463], ["H", "2i", 0.3387, -0.0265, 0.1532], ["H", "2i", 0.3522, 0.6585, 0.5208], ["H", "2i", 0.4029, 0.5958, 0.9313], ["H", "2i", 0.4603, 0.4688, 0.7003]], "relaxed_in": "r²SCAN+rVV10", "starting_structure": "a measured one from the Crystallography Open Database"}, "ground_state": {"method": "r²SCAN+rVV10", "program": "dft", "energy_above_hull_meV_per_atom": 283, "band_gap_eV": 2.3, "magnetic_order": "antiferromagnetic"}, "notes_on_the_results": {"notes": ["With 2% less and more volume (steps of 0.02 in ln V), and the shape and atoms relaxed, in the same magnetic order, the pressure changes by +0.25 and −0.21 GPa, which is a bulk modulus of 11.6 GPa. Each 1% of volume changes a by 0.19%, b by 0.57% and c by 0.09%, and the angles too.", "The r²SCAN+rVV10 gap changes by −8 meV when squeezed and by +7 meV when stretched, so dE/d ln V is 0.40 eV and dE/dP is −34.5 meV per GPa.", "The least direct gap changes by −7 meV when squeezed and by +7 meV when stretched, so its dE/d ln V is 0.35 eV and its dE/dP is −30.4 meV per GPa.", "The integral of the spin density's size, which is 0.08 μB per atom, changes by +0.02% when squeezed and by −0.02% when stretched, so d ln m/d ln V is −0.01.", "A slope of under 1 eV in the volume is within the method's error, so even its sign is unsure.", "The remaining notes are on the crystal's structure and ground state.", "Its volume ends 9% smaller and its cell's b ends 6% shorter than in the measured structure from which it began. The calculation leaves out thermal and zero-point expansion."]}, "run_times": {"this_property": ["r²SCAN+rVV10 relaxation in a fixed cell, 9 runs (116 atoms, 48 k-points, spin-polarised): from 1.7 min (1 step) to 7.1 min (6 steps) on 16 vCPUs (AMD EPYC), summing to 47 min.", "r²SCAN+rVV10 single point with band energies, 3 runs (116 atoms, 48 k-points, spin-polarised): from 98 s (bands at 41 k-points) to 2.5 min (bands at 42 k-points) on 16 vCPUs (AMD EPYC), summing to 6.5 min.", "Together these used 14 vCPU-hours."]}}